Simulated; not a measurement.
{"formula": "CoTe2", "space_group": "P6_3mc", "property": "Bader charges", "method": {"name": "r²SCAN+rVV10, with Bader's analysis of the density", "program": "our DFT code", "known_error": "In our tests on over 100 crystals, our DFT code's and VASP's mean charges of an element differed by 0.01 e in the median, and by about 0.3 e at most, in perchlorates, where our DFT code's match a calculation with all the electrons."}, "notes": ["A Bader charge is not an oxidation state: in a salt it's usually smaller, and in an alloy it also counts how the atoms share the space.", "Our own script averages the atoms' charges, and gives any maximum of the density on a bond between two like atoms of a non-metal or metalloid to those atoms.", "Electrons between the atoms, as in an electride, count as an atom's unless the density has a maximum there.", "The values leave out spin–orbit coupling."], "structure": {"cell": {"a": 3.708, "c": 11.582}, "sites": [["Co", "2b", "1/3", "2/3", 0], ["Te", "2a", 0, 0, 0.1169], ["Te", "2b", "1/3", "2/3", 0.3836]], "relaxed_in": "r²SCAN+rVV10", "starting_structure": "a calculated one from the Open Quantum Materials Database"}, "values": {"mean_charges_e": {"Co": 0.09, "Te": -0.04}, "mean_basin_volumes_Å3": {"Co": 11.9, "Te": 28.5}}, "ground_state": {"method": "r²SCAN+rVV10", "program": "our DFT code", "energy_above_hull_meV_per_atom": 35, "magnetic_order": "none"}, "notes_on_the_results": {"notes": ["The remaining notes are on the crystal's structure and ground state.", "The crystal's relaxation began in space group Cmc2_1 with 6 atoms in the primitive cell, and ended within 0.03 Å of the higher symmetry of space group P6_3mc.", "The crystal lies 35 meV per atom above another structure of this formula, a measured one (COD 1011357) in space group Pnnm."]}, "run_times": {"this_property": ["Our DFT code, r²SCAN+rVV10 single point with Bader charges (6 atoms, 648 k-points): 67 s on 4 vCPUs (Intel Xeon)."]}}